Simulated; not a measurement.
{"formula": "Pb2PdBr6", "space_group": "P2_1/c", "property": "electronic permittivity and Born charges", "method": {"name": "HSE06 perturbation theory, with the ions held, on the structure from r²SCAN+rVV10", "program": "dft", "known_error": "In our tests of HSE06 on 19 crystals without moments, the electronic permittivity was typically 2% from the measured one, and at worst 35% too low."}, "notes": ["The indices and the reflectance, at normal incidence, hold well below the gap and above the vibrations, and the polarisability is by Clausius and Mossotti's relation. A single permittivity is a mean over directions, and the single index and the reflectance follow from the mean electronic permittivity. The principal indices are listed lowest first, and the birefringence is their spread.", "Tensors have x along a and y in the plane of a and b, and a Born tensor is that of the atom at its site's listed position, with a row for each direction of the field. An element's sites are numbered in the structure's order.", "The structure's stability wasn't tested in HSE06.", "The values leave out spin–orbit coupling.", "The remaining notes are on the crystal's structure and ground state.", "In our tests on compounds of Rh, Ir, Pd, Pt or Au with oxygen or a halogen, the gap in r²SCAN+rVV10 was typically 30 to 50% narrower than HSE06's, which may itself be too wide."], "caution": "Some of these results are doubtful; see the notes after them.", "values": {"electronic_permittivity": 5.64, "refractive_index": 2.38, "principal_refractive_indices": [2.33, 2.355, 2.441], "birefringence": 0.111, "reflectance_below_the_gap": 0.166, "electronic_polarisability_Å3_per_formula_unit": 37.9, "electronic_permittivity_tensor": [[5.8, 0, -0.24], [0, 5.55, 0], [-0.24, 0, 5.58]], "born_charges_e": [{"site": "Pb", "mean": 3.87, "tensor": [[4.07, 0.3, -0.09], [0.03, 3.5, -0.04], [-0.09, 0.57, 4.03]]}, {"site": "Pd", "mean": 0.96, "tensor": [[1.35, 0.02, -0.27], [-0.21, 1.2, -0.28], [-0.52, -0.34, 0.32]]}, {"site": "Br1", "mean": -1.26, "tensor": [[-1.24, 0, -0.05], [0.22, -1.41, 0.26], [0.11, -0.1, -1.13]]}, {"site": "Br2", "mean": -1.2, "tensor": [[-1.07, -0.48, 0.21], [-0.4, -1.31, -0.45], [0.1, -0.51, -1.22]]}, {"site": "Br3", "mean": -1.88, "tensor": [[-2.43, 0.7, 0.07], [0.82, -1.38, 0.93], [0.14, 0.7, -1.84]]}]}, "structure": {"cell": {"a": 9.493, "b": 6.612, "c": 8.338, "beta": 90.5}, "sites": [["Pb", "4e", 0.2771, 0.0459, 0.6174], ["Pd", "2a", 0, 0, 0], ["Br", "4e", 0.0537, 0.193, 0.3453], ["Br", "4e", 0.2452, 0.6156, 0.4737], ["Br", "4e", 0.4418, 0.1466, 0.327]], "relaxed_in": "r²SCAN+rVV10", "starting_structure": "a calculated one from the Materials Project"}, "ground_state": {"method": "r²SCAN+rVV10", "program": "dft", "energy_above_hull_meV_per_atom": 1, "magnetic_order": "none"}, "notes_on_the_results": {"notes": ["Those differ slightly, which adds to the error of any difference between the runs, and can by itself fail a check.", "The field's k-mesh was a little too coarse. So HSE06's response is corrected by two thirds of the change that r²SCAN shows from that mesh to a converged one, since HSE06's electronic permittivity changed by about that share in our tests. Uncorrected, the mean electronic permittivity is 5.50.", "Where the gap without exact exchange is narrow or closed, as it is here, HSE06's electronic permittivity can be far off. In our test on PbS, as HSE06 relaxed it, it was 24% too low."]}, "run_times": {"this_property": ["HSE06 single point (18 atoms, 16 k-points): 51 s on 16 vCPUs (Intel Xeon).", "HSE06 DFPT permittivity and Born charges with their ground state (18 atoms, 16 k-points): 22 min on 32 vCPUs (Intel Xeon).", "r²SCAN DFPT permittivity and Born charges with their ground state (18 atoms, 16 k-points): 2.6 min on 16 vCPUs (Intel Xeon).", "r²SCAN DFPT permittivity and Born charges with their ground state (18 atoms, 48 k-points, further k-points of its own for the field's response): 72 s on 16 vCPUs (Intel Xeon).", "Together these used 13 vCPU-hours."]}}